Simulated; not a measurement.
{"formula": "Na4Yb2GeP4", "space_group": "Cc", "property": "orbital make-up of the electronic states", "method": {"name": "r²SCAN, with Löwdin's projections of the states", "program": "our DFT code", "known_error": "In our tests on 61 crystals, our DFT code and VASP agreed within 0.05 eV on a centre and 1 point on a share nine times in ten, but another choice of orbitals often changes a share by 10 to 60% of itself, and typically moves a centre by 0.1 eV, or by 0.3 for an early metal's d and 0.7 for a metal's p."}, "notes": ["Our DFT code projects the states on free atoms' orbitals, made orthogonal by Löwdin's method, and our own script averages over energy, so counts and shares are approximate.", "A shell's centre is the mean energy of the middle 80% of its filled states, over all its element's atoms, and its marks are the means around their 10% and 90% points. Its count includes its share of the bonds, so a formally empty shell has one too.", "Energies are from the Fermi level, and states are counted down to −12 eV, or −17 for Yb 5d, Ge 4s, Ge 4p and P 3p. A shell may have gaps between its marks, so its centre is a mean and needn't be a level. Weight in a distant band can pull a mark far out, and the centre too.", "Densities of states are of both spins, and are converged to about 5%, except beside narrow peaks and in dips. Those at the Fermi level are averaged over about 0.1 eV, so beside a steep edge they take in its tail.", "The rest of the states lies in shells that aren't named, such as most elements' outer s, or in no orbital, as between the atoms. Most metals' empty p shells aren't projected on, so their neighbours' counts and shares take in part of that weight.", "The d shell of Yb is wide enough to take in part of the neighbours' states, so its weight in the filled states and at the Fermi level can be too high.", "These states are calculated without spin–orbit coupling, which would split Yb 4f.", "The remaining notes are on the crystal's structure and ground state.", "r²SCAN binds trivalent Yb too weakly, by about 0.6 eV for each Yb atom beyond its usual error, and divalent YbCl₂ by 0.4, in our tests against measurement.", "r²SCAN puts ytterbium's filled 4f states too high, which often closes a gap, and then makes its magnetic order unreliable."], "caution": "Some of these results are doubtful; see the notes after them.", "values": {"filled_shells": {"Yb 5d": {"electrons_per_atom": 1.7, "centre_eV": null, "lower_mark_eV": null, "upper_mark_eV": -1.8}, "Yb 4f": {"electrons_per_atom": 13.8, "centre_eV": -0.21, "lower_mark_eV": -0.3, "upper_mark_eV": -0.1}, "Ge 4s": {"electrons_per_atom": 1.2, "centre_eV": -10.65, "lower_mark_eV": -13.1, "upper_mark_eV": -6.7}, "Ge 4p": {"electrons_per_atom": 2.4, "centre_eV": null, "lower_mark_eV": null, "upper_mark_eV": -3.6}, "P 3p": {"electrons_per_atom": 4.1, "centre_eV": -2.95, "lower_mark_eV": -5.1, "upper_mark_eV": -1.8}}, "states_at_the_fermi_level_per_eV_per_atom": 0.4, "mean_states_per_eV_per_atom_in_ranges_from_the_fermi_level": {"−1.5 to 0 eV": 1.7, "−0.3 to 0 eV": 7.6, "0 to 0.3 eV": 0.11, "0 to 1.5 eV": 0.25}, "shares_at_the_fermi_level_percent": {"Yb 4f": 95, "P 3p": 2, "Yb 5d": 1, "the rest": 2}, "states_at_the_fermi_level_per_eV_per_atom_of_its_element": {"Yb 5d": 0.019, "Yb 4f": 2.07, "Ge 4s": 0.015, "Ge 4p": 0.008, "P 3p": 0.024}}, "structure": {"cell": {"a": 9.189, "b": 15.804, "c": 6.887, "beta": 93.15}, "sites": [["Na", "4a", 0, 0.0716, 0], ["Na", "4a", 0.0859, 0.2335, 0.7159], ["Na", "4a", 0.0914, 0.4259, 0.5641], ["Na", "4a", 0.2993, 0.3575, 0.0326], ["Yb", "4a", 0.0033, 0.2635, 0.2212], ["Yb", "4a", 0.29, 0.0224, 0.7113], ["Ge", "4a", 0.2979, 0.1658, 0.3288], ["P", "4a", 0.0012, 0.4077, 0.9666], ["P", "4a", 0.0837, 0.0939, 0.4156], ["P", "4a", 0.2896, 0.3047, 0.4369], ["P", "4a", 0.3031, 0.1595, 0.9822]], "relaxed_in": "r²SCAN", "starting_structure": "a guess, made by putting other elements into another crystal's structure, and relaxing or resizing it with learned potentials"}, "ground_state": {"method": "r²SCAN", "program": "our DFT code", "energy_above_hull_meV_per_atom": 35, "magnetic_order": "ferromagnetic", "kind_of_order_is_decided_in_this_method": false}, "notes_on_the_results": {"notes": ["Part of Yb 5d lies far down, among the s bands, which pull its lower mark down to −11.2 eV, and can pull its centre too, which comes out at −4.80 eV, so neither is given as a value.", "Part of Ge 4p lies far down, among the s bands, which pull its lower mark down to −10.8 eV, and can pull its centre too, which comes out at −6.26 eV, so neither is given as a value.", "Averaged over about 0.1 eV, the curve that gives the ranges' means has 1.532 at its own Fermi level, so the figures at the Fermi level depend much on how the states are smeared and sampled.", "Within 1.5 eV of the Fermi level the density of states, per eV and atom and averaged over about 0.1 eV, is highest (9.48) at −0.20 eV. It stays above half of that from −0.33 to −0.08 eV. Unaveraged, it is under 0.002, as in a gap or a very light band, from about −1.45 to −0.45 eV.", "The remaining notes are on the crystal's structure and ground state.", "The magnetic order is undecided, since no order with opposed spins was tried. DFT often gives a metal weak moments that the real one lacks, so this one's may not be real.", "Spin–orbit coupling takes the ground state's density of states at the Fermi level from 0.40 to 1.70 per eV per atom. So large a change may come from a sharp peak, and is then unreliable.", "The moments vanish in a run with spin–orbit coupling, so the magnetic order that is given may exist only without it.", "Its moment on Yb probably comes from its 4f states lying too high, since divalent Yb has none."]}, "run_times": {"this_property": ["Our DFT code, r²SCAN single point with density of states (22 atoms, 5×5×5 k-mesh, 810-point k-mesh for the density of states, spin-polarised): 16 min on 16 vCPUs (AMD EPYC)."]}}